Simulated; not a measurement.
{"formula": "AlSiSe3", "space_group": "P-31m", "property": "point defect", "of": {"defect": "Al vacancy"}, "method": {"name": "r²SCAN+rVV10 supercell at one k-point, searched from several starting structures in PBEsol, corrected for its size, and set against HSE06's band edges", "program": "VASP 6.6.1, with our DFT code for the band edges and the permittivity, and pydefect 0.10.1 for the correction"}, "notes": ["Charges from +3 to −3 were calculated, in a supercell of 60 atoms whose images lie 10.9 Å apart. There, at one mean-value k-point, away from Γ, VASP relaxed 23 defect structures with PBEsol, and then, with r²SCAN+rVV10, the best at each charge that the defect held. A relaxation stops, often at its first step in the second functional, once it is predicted to gain under 4 meV more in the first or 8 meV in the second, and that gain is counted. One that runs out of steps may have up to 50 meV left. The size correction (after Kumagai and Oba) uses a static permittivity of 5.2 to 13.8 by axis.", "The remaining notes are on the crystal's structure and ground state.", "The gap in r²SCAN+rVV10 is typically 20 to 30% too narrow, by our tests."], "caution": "Some of these results are doubtful; see the notes after them.", "values": {"host_band_gap_eV": 2.51, "stable_charges": [0, -1, -2, -3], "further_charges_may_be_stable": true, "transition_levels": [{"charges": "0/-1", "above_valence_band_eV": null, "below_conduction_band_eV": null}, {"charges": "-1/-2", "above_valence_band_eV": null, "below_conduction_band_eV": null}, {"charges": "-2/-3", "above_valence_band_eV": 1.89, "below_conduction_band_eV": 0.62}], "formation_energy_with_fermi_level_at_valence_band_top_eV": {"0": 4.08, "-1": null, "-2": 5.56, "-3": 7.45}, "formation_energy_with_fermi_level_in_mid_gap_eV": null, "growth_for_these_energies": {"favours_the_defect": "most", "chemical_potentials_from_elements_at_0_K_eV": {"Al": -1.36}, "in_equilibrium_with": ["elemental Si", "solid SiSe₂ (structure by analogy)", "solid Al₂Se₃ (structure by analogy)"]}, "unpaired_electrons": {"0": 3, "-1": null, "-2": 1, "-3": 0}}, "structure": {"cell": {"a": 6.278, "c": 6.681}, "sites": [["Al", "2c", "1/3", "2/3", 0], ["Si", "2e", 0, 0, 0.1672], ["Se", "6k", 0.3541, 0, 0.2447]], "relaxed_in": "r²SCAN+rVV10", "starting_structure": "a calculated one, made by putting other elements into a structure from the Materials Project or the Crystallography Open Database and relaxing it with the learned potential PET-OMat"}, "ground_state": {"method": "r²SCAN+rVV10", "program": "our DFT code", "energy_above_hull_meV_per_atom": 1, "magnetic_order": "none"}, "notes_on_the_results": {"notes": ["Aligned by the mean electrostatic potential, HSE06's valence-band top lies 0.29 eV below r²SCAN+rVV10's, and its conduction-band bottom 0.12 eV above r²SCAN+rVV10's, whose gap is 2.10 eV with the supercell's settings. Unless it is said below, a deep level stays put while those edges move, so its depth changes by that edge's shift.", "At a charge of 0 the hole has a wide orbital made of the band's own states, so that hole's energy is counted from the valence-band top, and moves with it from r²SCAN to HSE06. It isn't clear whether one of its orbitals shifts with a band edge from r²SCAN to HSE06, which leaves its level (−1/−2) unsettled.", "At a charge of 0, with three unpaired electrons and 61% of the atoms' spin on six Se, its 6 nearest Se (at first 2.61 Å away) move about 0.15 Å outwards. At a charge of −1, with two unpaired electrons and 71% of the atoms' spin on six Se, its 6 nearest Se (at first 2.61 Å away) move about 0.15 Å outwards. At a charge of −2, with one unpaired electron and 58% of the atoms' spin on four Se, its 6 nearest Se (at first 2.61 Å away) move about 0.15 Å outwards. At a charge of −3, its 6 nearest Se (at first 2.61 Å away) move about 0.15 Å outwards.", "These energies put the crystal 1 meV per atom above its competing phases of other formulas, which is within the functional's error, so it is taken as level with them, which narrows the chemical potentials' range or fixes them.", "At a charge of −2 the defect can capture a hole from the valence-band top, which frees 1.37 eV. Its luminescence isn't settled, since its level (−1/−2) turns on whether one of its orbitals moves with a band edge, which is in doubt, so these numbers are only for information. The atoms then move, by 1.6 amu^½ Å in mass-weighted distance, and give 0.18 eV to phonons, so the emission peaks at 1.20 eV. Of that relaxation, 0.13 eV is the correction for the cell's size, mostly for the ions' polarisation beyond it. The motion and its forces are only those within the cell. They relax too little within the cell for the phonons' energy to be told from noise, but by a classical estimate the band is 0.23 eV wide at half its height at 300 K. As it came, that energy is 35 meV, for a Huang–Rhys factor of 5.1, which is only for information. The two states' parabolas cross 2.0 eV up, which is the classical barrier to capture without light. Any error in HSE06's gap passes into these energies.", "The spin isn't settled, since with no unpaired electrons the charge of −1 lies only about 0.13 eV higher than with two.", "Two or more of the vacancy's holes can bond the anions around it in many ways, and the search began from few of those. In our tests on cations' vacancies a wider one lowered some states by over 1 eV, and changed the stable charges of 25 of 38, mostly by adding a positive one low in the gap. So at the charges that hold that many holes the energy may be too high, and a stable charge or a level may be missing or wrong. The charge +1 would be stable if its energy weren't taken to move with the valence-band top from r²SCAN to HSE06. In our runs HSE06 gave about two thirds of such defects a positive charge, so any level near that band may be wrong, and +1 may be stable.", "These numbers aren't settled, and are only for information. With the Fermi level at the valence-band top, the formation energy came out at 4.19 eV at a charge of −1. Counted from the valence-band top, the runs put the level (0/−1) at 0.10 eV and the level (−1/−2) at 1.38 eV. In mid-gap the formation energy came out at 2.93 eV.", "With the Fermi level at the valence-band top, the formation energy is 4.28 eV at a charge of +1. By these runs that charge is never stable, and in a larger cell the defect may not keep it.", "With the Fermi level less than 0.03 eV below the conduction-band bottom its energy is below zero, so it would form until it had pushed the Fermi level back.", "The size correction reaches 2.0 eV, so the energy at a charge of −3 is less sure. Each charge's spin was chosen at a k-point that splits degenerate levels, and in PBEsol unless another came close there, so a higher one may be the true one. HSE06 often makes so wide a gap too narrow, by a few tenths of an eV or, in the widest, by over 2 eV, so levels may lie further from one edge or both than is given, and one just inside the true gap may be missed. The edges' error also passes into the formation energies of charged states, and of those with a shallow or localised carrier."], "on_the_method": {"known_error": "This sort of defect wasn't checked systematically, but donors' levels deeper than 0.1 eV were 0.4 eV from measured ones on average, and anion vacancies' 0.6 eV; formation energies were 0.5 eV off for Schottky and Frenkel pairs, nearly all in halides, and a like calculation of neutral oxygen vacancies was 0.8 eV off."}}, "run_times": {"this_property": ["Our DFT code, r²SCAN single point, 2 runs (10 atoms): 6 s (4×4×4 k-mesh) and 8 s (192 k-points) on 4 vCPUs.", "Our DFT code, r²SCAN single point with band energies, 3 runs (10 atoms, 4×4×4 k-mesh): from 7 s (bands at 36 k-points) to 23 s (bands at 54 k-points) on 4 vCPUs, summing to 46 s.", "Our DFT code, HSE06 single point with band energies (10 atoms, 4×4×4 k-mesh, bands at 3 k-points): 48 s on 16 vCPUs (AMD EPYC).", "Our DFT code, r²SCAN single point with band energies (10 atoms, 96 k-points, bands at 4 k-points): 12 s on 4 vCPUs (Intel Xeon).", "Our DFT code, r²SCAN DFPT Γ-point phonons, permittivity and Born charges with their ground state (10 atoms, 81 k-points, 375-point k-mesh for the density and further k-points of its own for the field's response): 44 s on 16 vCPUs (AMD EPYC).", "pydefect, finite-size charge corrections, 29 runs: 2 to 3 s each on 4 vCPUs, summing to 60 s.", "Its runs, timed or not, include those on the perfect crystal, and any on an element, but not those behind its hull of competing phases."]}}